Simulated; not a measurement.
{"formula": "K2Co3S4", "space_group": "Fmmm", "property": "electric field gradients and quadrupole couplings", "method": {"name": "r²SCAN", "program": "dft", "known_error": "In our tests on 74 crystals, none a known magnet or with a U, 83 quadrupole couplings lay typically 10% from the measured ones, but small ones can be far off, and in four salts with nearly degenerate d orbitals Fe's Mössbauer splittings were mostly 1.6 to 3 times too large."}, "notes": ["The gradients are for atoms at rest. Vzz is the tensor's principal value of largest size. A coupling is the size of eQVzz/h, for the isotope's tabulated quadrupole moment Q (Stone, IAEA, INDC(NDS)-0833, 2021). A site's number counts its element's sites in the structure's order.", "The gradients are those of the magnetic state, whose order, uneven filling of the orbitals or slight distortion can give a site a gradient or an asymmetry that the structure's symmetry forbids. Where it makes a site's atoms differ, the largest is given. An NQR line leaves out the hyperfine field of that order, which would split it.", "The remaining notes are on the crystal's structure and ground state.", "r²SCAN can choose the wrong magnetic order, or give one to a crystal that really has none."], "caution": "The crystal's structure or ground state is in some doubt; see the notes after the results.", "structure": {"cell": {"a": 5.678, "b": 9.705, "c": 13.4}, "sites": [["K", "8i", 0, 0, 0.3411], ["Co", "4a", 0, 0, 0], ["Co", "8e", 0.25, 0.25, 0], ["S", "16m", 0, 0.1668, 0.11]], "relaxed_in": "r²SCAN", "starting_structure": "a calculated one from the Alexandria database"}, "values": {"sites": {"K": {"Vzz_1e21_V_per_m2": -1.1, "asymmetry": 0.08, "isotope": "39K", "quadrupole_coupling_size_MHz": 1.61, "highest_NQR_line_MHz": 0.805}, "Co1": {"Vzz_1e21_V_per_m2": 6.46, "asymmetry": 0.6, "Vzz_axis": "along b", "isotope": "59Co", "quadrupole_coupling_size_MHz": 65.6, "highest_NQR_line_MHz": 13.5}, "Co2": {"Vzz_1e21_V_per_m2": 7.19, "asymmetry": 0.36, "Vzz_axis": "at 42° to its shortest bond (to S)", "isotope": "59Co", "quadrupole_coupling_size_MHz": 73.0, "highest_NQR_line_MHz": 15.4}, "S": {"Vzz_1e21_V_per_m2": -4.29, "asymmetry": 0.09, "isotope": "33S", "quadrupole_coupling_size_MHz": 7.21, "highest_NQR_line_MHz": 3.61}}}, "ground_state": {"method": "r²SCAN", "program": "dft", "energy_above_hull_meV_per_atom": 28, "magnetic_order": "ferromagnetic", "kind_of_order_is_decided_in_this_method": false}, "notes_on_the_results": {"notes": ["By Löwdin's projections, Co1's d orbitals hold 7.85 electrons, and dxy + dx²−y² − (dxz + dyz)/2 − dz² is +0.47, with z along the axis of Vzz; Co2's d orbitals hold 7.85 electrons, and dxy + dx²−y² − (dxz + dyz)/2 − dz² is +0.48, with z along the axis of Vzz. These counts move charge from anions to cations, so they compare only between sites with like neighbours, and to about 0.03 electron. A positive imbalance makes Vzz more positive, but uneven p orbitals, which aren't counted, often outweigh it.", "The remaining notes are on the crystal's structure and ground state.", "The crystal lies 28 meV per atom above another structure of this formula, one built by analogy with a form of K₂Mn₃S₄, in space group P2/c.", "The magnetic order is undecided, since the lowest states are too close to rank with confidence.", "The gap depends on the order: in r²SCAN and on the same k-points, another state, with opposed spins and no net moment, has a gap that is 0.14 eV wider.", "Without a U, the gap in r²SCAN of a compound with moments on an open d shell can be several times too narrow."]}, "run_times": {"this_property": ["r²SCAN single point with electric field gradients (9 atoms, 240 k-points, spin-polarised): 58 s on 4 vCPUs (Intel Xeon).", "r²SCAN single point (9 atoms, 240 k-points, spin-polarised): 71 s on 4 vCPUs (Intel Xeon).", "Together these used 8.6 vCPU-minutes."]}}